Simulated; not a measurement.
{"formula": "Hf6CoCu", "space_group": "I4/mmm", "property": "plasma frequency and Fermi velocity", "method": {"name": "r²SCAN", "program": "The DFT code and BoltzTraP2 26.3.1", "known_error": "In our tests on 28 metals, its plasma frequencies missed the measured ones by 13% in the median and were mostly too high, most of all in the magnets Fe and FeSn, at 1.7 and 2.6 times the measured."}, "notes": ["BoltzTraP2 interpolated the bands from 1144 irreducible k-points. The sums over the Fermi surface are at 300 K, without spin–orbit coupling. The plasma frequency is Drude's, unscreened. All electrons are taken to have one mean free path λ, which isn't calculated. Correlations that make electrons heavier are left out.", "These are the figures of the magnetic order that is given, and can change much with that order.", "The remaining notes are on the crystal's structure and ground state.", "r²SCAN puts the magnetic metals Cr, Fe and Co too low in energy beside many of their compounds, so one that has been made can seem unstable, most of all where that element is among its competing phases.", "r²SCAN can give a metal moments that are too large, or that the real one lacks, and can choose the wrong order."], "structure": {"cell": {"a": 4.476, "c": 15.344}, "sites": [["Hf", "4e", 0, 0, 0.2498], ["Hf", "8g", 0, 0.5, 0.1081], ["Co", "2a", 0, 0, 0], ["Cu", "2b", 0, 0, 0.5]], "relaxed_in": "r²SCAN", "starting_structure": "a calculated one from the Alexandria database"}, "values": {"plasma_frequency_eV": 2.62, "rms_fermi_velocity_1e5_m_per_s": 2.82, "resistivity_times_mean_free_path_1e-16_ohm_m2": 22.0, "lowest_plasma_frequency_eV": 2.01, "highest_plasma_frequency_eV": 2.87, "resistivity_times_mean_free_path_along_best_axis_1e-16_ohm_m2": 17.8, "resistivity_times_mean_free_path_along_worst_axis_1e-16_ohm_m2": 42.2}, "ground_state": {"method": "r²SCAN", "program": "dft", "energy_above_hull_meV_per_atom": 51, "magnetic_order": "antiferromagnetic"}, "notes_on_the_results": {"notes": ["The plasma frequency is 2.87 eV in the ab plane and 2.01 along c, with a root mean square of 2.62. On their own k-mesh, these sums have 0.63 states per eV and atom at the Fermi level.", "The resistivity times λ is 17.8 × 10⁻¹⁶ Ω m² in the ab plane and 42.2 along c, with a harmonic mean of 22.0."]}, "run_times": {"this_property": ["r²SCAN single point with band energies, 12 runs (16 atoms, 288 k-points, spin-polarised): from 54 s (bands at 84 k-points) to 3.7 min (bands at 381 k-points) on 16 vCPUs, summing to 29 min.", "BoltzTraP2, band interpolation and Boltzmann transport, 5 runs (16 atoms): from 4 s (36 bands, 40 irreducible k-points) to 18 s (36 bands, 1,144 irreducible k-points) on 4 vCPUs (AMD EPYC), summing to 40 s.", "Together these used 7.9 vCPU-hours."]}}